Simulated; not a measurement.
{"material": "amorphous Lu₁O₁.₂₉N₀.₁₄ on 4H-SiC", "family": "amorphous insulators on GaN and silicon carbide", "design": {"channel": "4H-SiC", "host": "Lu", "guest": null, "share": 0.5, "nitrogen": 0.1}, "what": "one periodic stack of partly crystallised Lu₁O₁.₂₉N₀.₁₄ and 4H-SiC(0001), with two interfaces", "formula": "Lu39C120H24N7O60Si120", "method": "Quenched from the melt with the learned potential PET-MAD, and partly relaxed in r²SCAN with the channel's inner planes held. The barriers use this stack's line-up, HSE06 edges for the channel, and dielectric-dependent PBE0 edges for the vibrating glass. The channel is two mirrored halves, whose backs are capped with hydrogen and face each other across a gap.", "check_against_measurements": {"summary": "Barriers for holes were compared with 18 photoemission values from three groups, mostly of simple oxides on GaN. A change of insulator within one group's values was 0.63 eV off, against 1.03 eV for predicting no change, but among the metal oxides alone it was hardly better than predicting no change. Barriers for electrons failed the same check (1.6 eV off, no better than no change), and oxynitrides, the interface's own dipole and the other properties are unchecked.", "properties": {"barrier for holes": {"bar": "missed, with an error in a change of 0.63 eV, where 0.5 was allowed and predicting no change gives 1.03", "least_change_taken_as_resolved": "0.65 eV"}}, "failed": {"barrier for electrons": "an error in a change of 1.63 eV, against a bar of 0.50 and 1.60 for predicting no change"}}, "known_limit": "Against 12 measured cases on GaN and SiC, ten of this method's conduction edges were within about 0.8 eV, as often high as low. MgO's was about 3 eV too low, and that of an oxide of Al and Ti 1.5 eV too high. So a change in the barrier for electrons between insulators was no better than predicting none.", "caveats": ["By our own rule, a cell is partly crystallised if its cations' strongest Bragg peak is over half a perfect crystal's. Glassy ones have 0.15 to 0.4 of it, and some lie between.", "The hybrid's gaps of these glasses can miss those of real films by about 2 eV either way. Silica's is 9.9 eV against a measured 8.9 (Afanas'ev and Stesmans, 2000), and MgO's barriers on GaN are 2.3 eV for holes and 0.1 for electrons, against a measured 1.2 and 2.8 (Supardan and colleagues, 2019)."], "quench_ps": 13.8, "partly_crystallised": true, "strongest_bragg_peak_of_the_cations": 0.522, "barriers_ev": {"electrons": -0.582, "holes": 1.61}, "r2scan_gap_at_one_k_point_ev": 2.196, "largest_force_left_ev_angstrom": 0.075, "structure_from_learned_potential": {"lattice_angstrom": [[9.228, 5.328, 0.0], [-9.228, 5.328, 0.0], [0.0, 0.0, 44.648]], "sites_fractional": [["Si", 0.0034, 0.5011, 0.614], ["Si", 0.1687, 0.832, 0.6134], ["Si", 0.9974, 0.0017, 0.6127], ["Si", 0.1689, 0.3312, 0.6136], ["Si", 0.3345, 0.6658, 0.613], ["Si", 0.3272, 0.1587, 0.6134], ["Si", 0.502, 0.502, 0.6147], ["Si", 0.6653, 0.8387, 0.6138], ["Si", 0.4995, 0.0041, 0.614], ["Si", 0.6693, 0.3392, 0.6147], ["Si", 0.8373, 0.6721, 0.6134], ["Si", 0.8312, 0.1717, 0.6139], ["C", 0.1677, 0.6655, 0.5993], ["C", 0.3334, 0.9985, 0.5989], ["C", 0.1653, 0.1652, 0.599], ["C", 0.3353, 0.4994, 0.5997], ["C", 0.4992, 0.8362, 0.5998], ["C", 0.4982, 0.3323, 0.6011], ["C", 0.6679, 0.6701, 0.6005], ["C", 0.8315, 0.0035, 0.5997], ["C", 0.6656, 0.171, 0.5998], ["C", 0.8362, 0.5036, 0.6002], ["C", 0.002, 0.8362, 0.5994], ["C", 0.002, 0.3343, 0.6001], ["Si", 0.1667, 0.6662, 0.5573], ["Si", 0.3335, 0.9997, 0.5571], ["Si", 0.1664, 0.1664, 0.5571], ["Si", 0.3338, 0.4997, 0.5574], ["Si", 0.4998, 0.834, 0.5574], ["Si", 0.4995, 0.333, 0.558], ["Si", 0.6666, 0.6672, 0.5577], ["Si", 0.8328, 0.0006, 0.5574], ["Si", 0.6662, 0.1675, 0.5575], ["Si", 0.8339, 0.5005, 0.5576], ["Si", 0.0003, 0.8338, 0.5573], ["Si", 0.0004, 0.3335, 0.5576], ["C", 0.1667, 0.5, 0.5434], ["C", 0.3333, 0.8333, 0.5434], ["C", 0.1667, 1.0, 0.5434], ["C", 0.3333, 0.3333, 0.5434], ["C", 0.5, 0.6667, 0.5434], ["C", 0.5, 0.1667, 0.5434], ["C", 0.6667, 0.5, 0.5434], ["C", 0.8333, 0.8333, 0.5434], ["C", 0.6667, 1.0, 0.5434], ["C", 0.8333, 0.3333, 0.5434], ["C", 0.0, 0.6667, 0.5434], ["C", 0.0, 0.1667, 0.5434], ["Si", 0.1667, 0.5, 0.501], ["Si", 0.3333, 0.8333, 0.501], ["Si", 0.1667, 1.0, 0.501], ["Si", 0.3333, 0.3333, 0.501], ["Si", 0.5, 0.6667, 0.501], ["Si", 0.5, 0.1667, 0.501], ["Si", 0.6667, 0.5, 0.501], ["Si", 0.8333, 0.8333, 0.501], ["Si", 0.6667, 1.0, 0.501], ["Si", 0.8333, 0.3333, 0.501], ["Si", 0.0, 0.6667, 0.501], ["Si", 0.0, 0.1667, 0.501], ["C", 0.1667, 0.6667, 0.4869], ["C", 0.3333, 0.0, 0.4869], ["C", 0.1667, 0.1667, 0.4869], ["C", 0.3333, 0.5, 0.4869], ["C", 0.5, 0.8333, 0.4869], ["C", 0.5, 0.3333, 0.4869], ["C", 0.6667, 0.6667, 0.4869], ["C", 0.8333, 0.0, 0.4869], ["C", 0.6667, 0.1667, 0.4869], ["C", 0.8333, 0.5, 0.4869], ["C", 0.0, 0.8333, 0.4869], ["C", 0.0, 0.3333, 0.4869], ["Si", 0.1667, 0.6667, 0.4446], ["Si", 0.3333, 0.0, 0.4446], ["Si", 0.1667, 0.1667, 0.4446], ["Si", 0.3333, 0.5, 0.4446], ["Si", 0.5, 0.8333, 0.4446], ["Si", 0.5, 0.3333, 0.4446], ["Si", 0.6667, 0.6667, 0.4446], ["Si", 0.8333, 0.0, 0.4446], ["Si", 0.6667, 0.1667, 0.4446], ["Si", 0.8333, 0.5, 0.4446], ["Si", 0.0, 0.8333, 0.4446], ["Si", 0.0, 0.3333, 0.4446], ["C", 1.0, 0.5, 0.4306], ["C", 0.1667, 0.8333, 0.4306], ["C", 0.0, 0.0, 0.4306], ["C", 0.1667, 0.3333, 0.4306], ["C", 0.3333, 0.6667, 0.4306], ["C", 0.3333, 0.1667, 0.4306], ["C", 0.5, 0.5, 0.4306], ["C", 0.6667, 0.8333, 0.4306], ["C", 0.5, 1.0, 0.4306], ["C", 0.6667, 0.3333, 0.4306], ["C", 0.8333, 0.6667, 0.4306], ["C", 0.8333, 0.1667, 0.4306], ["Si", 1.0, 0.5, 0.3882], ["Si", 0.1667, 0.8333, 0.3882], ["Si", 0.0, 0.0, 0.3882], ["Si", 0.1667, 0.3333, 0.3882], ["Si", 0.3333, 0.6667, 0.3882], ["Si", 0.3333, 0.1667, 0.3882], ["Si", 0.5, 0.5, 0.3882], ["Si", 0.6667, 0.8333, 0.3882], ["Si", 0.5, 1.0, 0.3882], ["Si", 0.6667, 0.3333, 0.3882], ["Si", 0.8333, 0.6667, 0.3882], ["Si", 0.8333, 0.1667, 0.3882], ["C", 0.1667, 0.6667, 0.3741], ["C", 0.3333, 0.0, 0.3741], ["C", 0.1667, 0.1667, 0.3741], ["C", 0.3333, 0.5, 0.3741], ["C", 0.5, 0.8333, 0.3741], ["C", 0.5, 0.3333, 0.3741], ["C", 0.6667, 0.6667, 0.3741], ["C", 0.8333, 0.0, 0.3741], ["C", 0.6667, 0.1667, 0.3741], ["C", 0.8333, 0.5, 0.3741], ["C", 0.0, 0.8333, 0.3741], ["C", 0.0, 0.3333, 0.3741], ["H", 0.1667, 0.6667, 0.3501], ["H", 0.3333, 0.0, 0.3501], ["H", 0.1667, 0.1667, 0.3501], ["H", 0.3333, 0.5, 0.3501], ["H", 0.5, 0.8333, 0.3501], ["H", 0.5, 0.3333, 0.3501], ["H", 0.6667, 0.6667, 0.3501], ["H", 0.8333, 0.0, 0.3501], ["H", 0.6667, 0.1667, 0.3501], ["H", 0.8333, 0.5, 0.3501], ["H", 0.0, 0.8333, 0.3501], ["H", 0.0, 0.3333, 0.3501], ["Si", 0.0048, 0.4964, 0.0002], ["Si", 0.1622, 0.8261, 0.9987], ["Si", 0.9969, 0.994, 0.9993], ["Si", 0.1653, 0.3297, 0.9978], ["Si", 0.3347, 0.6682, 0.9987], ["Si", 0.3292, 0.1613, 0.9988], ["Si", 0.5004, 0.5003, 0.998], ["Si", 0.6626, 0.832, 0.0015], ["Si", 0.4984, 0.0013, 0.9998], ["Si", 0.6665, 0.3376, 0.0017], ["Si", 0.8332, 0.6639, 0.0027], ["Si", 0.8277, 0.1658, 0.9991], ["C", 0.1681, 0.6648, 0.0138], ["C", 0.3293, 0.9959, 0.0131], ["C", 0.1637, 0.1637, 0.0129], ["C", 0.3319, 0.4988, 0.0121], ["C", 0.4973, 0.8339, 0.0143], ["C", 0.495, 0.3318, 0.0136], ["C", 0.6646, 0.6648, 0.0144], ["C", 0.832, 0.9996, 0.0134], ["C", 0.6642, 0.1669, 0.0143], ["C", 0.8381, 0.4993, 0.0151], ["C", 0.0002, 0.8319, 0.0146], ["C", 0.9992, 0.3283, 0.0133], ["Si", 0.1672, 0.6666, 0.0562], ["Si", 0.3325, 0.9993, 0.0559], ["Si", 0.1662, 0.1665, 0.0558], ["Si", 0.3329, 0.4996, 0.0555], ["Si", 0.4989, 0.8333, 0.0565], ["Si", 0.4984, 0.333, 0.056], ["Si", 0.6657, 0.6659, 0.0566], ["Si", 0.8335, 0.0003, 0.0561], ["Si", 0.6662, 0.1665, 0.0564], ["Si", 0.8347, 0.4999, 0.0569], ["Si", 0.0006, 0.8336, 0.0566], ["Si", 0.0, 0.3322, 0.056], ["C", 0.1667, 0.5, 0.0704], ["C", 0.3333, 0.8333, 0.0704], ["C", 0.1667, 1.0, 0.0704], ["C", 0.3333, 0.3333, 0.0704], ["C", 0.5, 0.6667, 0.0704], ["C", 0.5, 0.1667, 0.0704], ["C", 0.6667, 0.5, 0.0704], ["C", 0.8333, 0.8333, 0.0704], ["C", 0.6667, 1.0, 0.0704], ["C", 0.8333, 0.3333, 0.0704], ["C", 0.0, 0.6667, 0.0704], ["C", 0.0, 0.1667, 0.0704], ["Si", 0.1667, 0.5, 0.1128], ["Si", 0.3333, 0.8333, 0.1128], ["Si", 0.1667, 1.0, 0.1128], ["Si", 0.3333, 0.3333, 0.1128], ["Si", 0.5, 0.6667, 0.1128], ["Si", 0.5, 0.1667, 0.1128], ["Si", 0.6667, 0.5, 0.1128], ["Si", 0.8333, 0.8333, 0.1128], ["Si", 0.6667, 1.0, 0.1128], ["Si", 0.8333, 0.3333, 0.1128], ["Si", 0.0, 0.6667, 0.1128], ["Si", 0.0, 0.1667, 0.1128], ["C", 0.1667, 0.6667, 0.1269], ["C", 0.3333, 0.0, 0.1269], ["C", 0.1667, 0.1667, 0.1269], ["C", 0.3333, 0.5, 0.1269], ["C", 0.5, 0.8333, 0.1269], ["C", 0.5, 0.3333, 0.1269], ["C", 0.6667, 0.6667, 0.1269], ["C", 0.8333, 0.0, 0.1269], ["C", 0.6667, 0.1667, 0.1269], ["C", 0.8333, 0.5, 0.1269], ["C", 0.0, 0.8333, 0.1269], ["C", 0.0, 0.3333, 0.1269], ["Si", 0.1667, 0.6667, 0.1692], ["Si", 0.3333, 0.0, 0.1692], ["Si", 0.1667, 0.1667, 0.1692], ["Si", 0.3333, 0.5, 0.1692], ["Si", 0.5, 0.8333, 0.1692], ["Si", 0.5, 0.3333, 0.1692], ["Si", 0.6667, 0.6667, 0.1692], ["Si", 0.8333, 0.0, 0.1692], ["Si", 0.6667, 0.1667, 0.1692], ["Si", 0.8333, 0.5, 0.1692], ["Si", 0.0, 0.8333, 0.1692], ["Si", 0.0, 0.3333, 0.1692], ["C", 1.0, 0.5, 0.1832], ["C", 0.1667, 0.8333, 0.1832], ["C", 0.0, 0.0, 0.1832], ["C", 0.1667, 0.3333, 0.1832], ["C", 0.3333, 0.6667, 0.1832], ["C", 0.3333, 0.1667, 0.1832], ["C", 0.5, 0.5, 0.1832], ["C", 0.6667, 0.8333, 0.1832], ["C", 0.5, 1.0, 0.1832], ["C", 0.6667, 0.3333, 0.1832], ["C", 0.8333, 0.6667, 0.1832], ["C", 0.8333, 0.1667, 0.1832], ["Si", 1.0, 0.5, 0.2256], ["Si", 0.1667, 0.8333, 0.2256], ["Si", 0.0, 0.0, 0.2256], ["Si", 0.1667, 0.3333, 0.2256], ["Si", 0.3333, 0.6667, 0.2256], ["Si", 0.3333, 0.1667, 0.2256], ["Si", 0.5, 0.5, 0.2256], ["Si", 0.6667, 0.8333, 0.2256], ["Si", 0.5, 1.0, 0.2256], ["Si", 0.6667, 0.3333, 0.2256], ["Si", 0.8333, 0.6667, 0.2256], ["Si", 0.8333, 0.1667, 0.2256], ["C", 0.1667, 0.6667, 0.2397], ["C", 0.3333, 0.0, 0.2397], ["C", 0.1667, 0.1667, 0.2397], ["C", 0.3333, 0.5, 0.2397], ["C", 0.5, 0.8333, 0.2397], ["C", 0.5, 0.3333, 0.2397], ["C", 0.6667, 0.6667, 0.2397], ["C", 0.8333, 0.0, 0.2397], ["C", 0.6667, 0.1667, 0.2397], ["C", 0.8333, 0.5, 0.2397], ["C", 0.0, 0.8333, 0.2397], ["C", 0.0, 0.3333, 0.2397], ["H", 0.1667, 0.6667, 0.2637], ["H", 0.3333, 0.0, 0.2637], ["H", 0.1667, 0.1667, 0.2637], ["H", 0.3333, 0.5, 0.2637], ["H", 0.5, 0.8333, 0.2637], ["H", 0.5, 0.3333, 0.2637], ["H", 0.6667, 0.6667, 0.2637], ["H", 0.8333, 0.0, 0.2637], ["H", 0.6667, 0.1667, 0.2637], ["H", 0.8333, 0.5, 0.2637], ["H", 0.0, 0.8333, 0.2637], ["H", 0.0, 0.3333, 0.2637], ["N", 0.9767, 0.8018, 0.8283], ["O", 0.0266, 0.4953, 0.9635], ["O", 0.6715, 0.359, 0.9662], ["O", 0.9918, 0.9814, 0.9624], ["Lu", 0.6305, 0.4104, 0.7466], ["Lu", 0.1898, 0.7289, 0.7405], ["O", 0.6487, 0.8278, 0.9651], ["Lu", 0.9075, 0.7547, 0.7415], ["O", 0.1306, 0.8712, 0.7643], ["O", 0.2116, 0.1626, 0.7766], ["O", 0.8741, 0.8981, 0.7092], ["Lu", 0.896, 0.0902, 0.6825], ["O", 0.9601, 0.1231, 0.8343], ["O", 0.6841, 0.0303, 0.7024], ["N", 0.9423, 0.2264, 0.8907], ["O", 0.8231, 0.1807, 0.6502], ["O", 0.2875, 0.6785, 0.7059], ["O", 0.2561, 0.7749, 0.8243], ["Lu", 0.7476, 0.0237, 0.8731], ["O", 0.6823, 0.3561, 0.6515], ["Lu", 0.5758, 0.6586, 0.801], ["Lu", 0.5305, 0.0062, 0.7771], ["O", 0.2731, 0.9413, 0.8904], ["O", 0.6474, 0.4955, 0.7955], ["Lu", 0.7117, 0.9166, 0.7411], ["O", 0.791, 0.361, 0.7111], ["Lu", 0.3182, 0.0906, 0.7426], ["O", 0.3419, 0.6775, 0.9612], ["O", 0.5828, 0.0347, 0.8993], ["O", 0.1435, 0.1342, 0.9088], ["Lu", 0.1286, 0.2396, 0.871], ["O", 0.6247, 0.603, 0.8974], ["O", 0.3377, 0.6596, 0.6495], ["Lu", 0.2267, 0.7486, 0.8731], ["O", 0.8319, 0.6588, 0.9664], ["O", 0.0101, 0.5011, 0.6512], ["N", 0.6873, 0.7965, 0.8417], ["O", 0.3097, 0.431, 0.7055], ["O", 0.4971, 0.1968, 0.7736], ["Lu", 0.5176, 0.8622, 0.9328], ["Lu", 0.106, 0.9382, 0.678], ["Lu", 0.9163, 0.3517, 0.7458], ["O", 0.8876, 0.5423, 0.7605], ["O", 0.5118, 0.5058, 0.6519], ["Lu", 0.8581, 0.2247, 0.8139], ["O", 0.3162, 0.1488, 0.9619], ["O", 0.506, 0.5087, 0.961], ["O", 0.487, 0.2442, 0.907], ["O", 0.3824, 0.7165, 0.8959], ["O", 0.4924, 0.2484, 0.71], ["O", 0.0094, 0.2746, 0.7117], ["Lu", 0.4696, 0.1202, 0.8711], ["O", 0.1652, 0.3273, 0.9599], ["O", 0.568, 0.7444, 0.7099], ["Lu", 0.8694, 0.5726, 0.8098], ["O", 0.17, 0.8288, 0.6493], ["Lu", 0.1984, 0.5138, 0.9305], ["Lu", 0.6797, 0.691, 0.6787], ["O", 0.0754, 0.5714, 0.8986], ["Lu", 0.182, 0.288, 0.7412], ["Lu", 0.2221, 0.5663, 0.8056], ["O", 0.5033, 0.0085, 0.9628], ["Lu", 0.6445, 0.2116, 0.9344], ["Lu", 0.1892, 0.9297, 0.8114], ["Lu", 0.9333, 0.5864, 0.9357], ["Lu", 0.633, 0.1877, 0.6839], ["O", 0.7904, 0.4024, 0.912], ["O", 0.8431, 0.6805, 0.6506], ["Lu", 0.8884, 0.3942, 0.8744], ["O", 0.5004, 0.0113, 0.651], ["N", 0.3674, 0.4956, 0.8256], ["Lu", 0.1739, 0.4842, 0.6792], ["O", 0.6966, 0.1742, 0.8454], ["O", 0.817, 0.1677, 0.9622], ["O", 0.3923, 0.9405, 0.7374], ["O", 0.1787, 0.3265, 0.6502], ["O", 0.942, 0.7706, 0.9106], ["N", 0.4995, 0.782, 0.7731], ["O", 0.7876, 0.8097, 0.7725], ["Lu", 0.4721, 0.8363, 0.6805], ["O", 0.3422, 0.1331, 0.834], ["Lu", 0.3999, 0.6055, 0.7388], ["Lu", 0.1535, 0.9586, 0.9296], ["Lu", 0.7267, 0.7239, 0.9363], ["Lu", 0.4037, 0.3115, 0.8024], ["Lu", 0.8196, 0.7069, 0.8695], ["O", 0.4354, 0.4376, 0.7577], ["Lu", 0.8757, 0.542, 0.6814], ["O", 0.9885, 0.0022, 0.6497], ["O", 0.2924, 0.4242, 0.8978], ["O", 0.7588, 0.9201, 0.9128], ["Lu", 0.8766, 0.9187, 0.8138], ["O", 0.6591, 0.8453, 0.6507], ["O", 0.1931, 0.1272, 0.7089], ["Lu", 0.3721, 0.3086, 0.6793], ["O", 0.1462, 0.8083, 0.9622], ["O", 0.8002, 0.5151, 0.8538], ["N", 0.1603, 0.4954, 0.7586], ["O", 0.7321, 0.5851, 0.7132], ["Lu", 0.4626, 0.5984, 0.871], ["N", 0.7694, 0.1298, 0.7705], ["O", 0.3038, 0.1337, 0.6496], ["Lu", 0.3755, 0.3265, 0.9311], ["O", 0.0443, 0.7375, 0.7069], ["O", 0.993, 0.4502, 0.8209], ["Lu", 0.9489, 0.1204, 0.9332]]}, "structure_after_r2scan": {"lattice_angstrom": [[9.228, 5.328, 0.0], [-9.228, 5.328, 0.0], [0.0, 0.0, 44.648]], "sites_fractional": [["Si", 0.0044, 0.4995, 0.6142], ["Si", 0.1697, 0.8309, 0.6135], ["Si", 0.9985, 0.0005, 0.6128], ["Si", 0.1695, 0.3292, 0.6136], ["Si", 0.3344, 0.664, 0.6132], ["Si", 0.3273, 0.1574, 0.6136], ["Si", 0.5018, 0.5001, 0.6152], ["Si", 0.6658, 0.8365, 0.6142], ["Si", 0.4993, 0.0019, 0.6144], ["Si", 0.6693, 0.338, 0.6148], ["Si", 0.8381, 0.6709, 0.6136], ["Si", 0.8319, 0.1701, 0.6142], ["C", 0.1681, 0.6644, 0.5995], ["C", 0.3341, 0.9977, 0.5991], ["C", 0.1658, 0.1638, 0.599], ["C", 0.3357, 0.4983, 0.5999], ["C", 0.4997, 0.8345, 0.6002], ["C", 0.4983, 0.3312, 0.6014], ["C", 0.6681, 0.6683, 0.6009], ["C", 0.8319, 0.0019, 0.6001], ["C", 0.6659, 0.1694, 0.6003], ["C", 0.8369, 0.5024, 0.6006], ["C", 0.0025, 0.835, 0.5996], ["C", 0.0021, 0.3326, 0.6002], ["Si", 0.1668, 0.666, 0.5574], ["Si", 0.3336, 0.9995, 0.5573], ["Si", 0.1664, 0.1661, 0.5571], ["Si", 0.3339, 0.4995, 0.5576], ["Si", 0.4998, 0.8337, 0.5576], ["Si", 0.4994, 0.3327, 0.5581], ["Si", 0.6666, 0.6669, 0.5579], ["Si", 0.8328, 0.0004, 0.5576], ["Si", 0.6662, 0.1672, 0.5578], ["Si", 0.8342, 0.5004, 0.5577], ["Si", 0.0005, 0.8336, 0.5574], ["Si", 0.0004, 0.3332, 0.5577], ["C", 0.1667, 0.5, 0.5434], ["C", 0.3333, 0.8333, 0.5434], ["C", 0.1667, 1.0, 0.5434], ["C", 0.3333, 0.3333, 0.5434], ["C", 0.5, 0.6667, 0.5434], ["C", 0.5, 0.1667, 0.5434], ["C", 0.6667, 0.5, 0.5434], ["C", 0.8333, 0.8333, 0.5434], ["C", 0.6667, 1.0, 0.5434], ["C", 0.8333, 0.3333, 0.5434], ["C", 0.0, 0.6667, 0.5434], ["C", 0.0, 0.1667, 0.5434], ["Si", 0.1667, 0.5, 0.501], ["Si", 0.3333, 0.8333, 0.501], ["Si", 0.1667, 1.0, 0.501], ["Si", 0.3333, 0.3333, 0.501], ["Si", 0.5, 0.6667, 0.501], ["Si", 0.5, 0.1667, 0.501], ["Si", 0.6667, 0.5, 0.501], ["Si", 0.8333, 0.8333, 0.501], ["Si", 0.6667, 1.0, 0.501], ["Si", 0.8333, 0.3333, 0.501], ["Si", 0.0, 0.6667, 0.501], ["Si", 0.0, 0.1667, 0.501], ["C", 0.1667, 0.6667, 0.4869], ["C", 0.3333, 0.0, 0.4869], ["C", 0.1667, 0.1667, 0.4869], ["C", 0.3333, 0.5, 0.4869], ["C", 0.5, 0.8333, 0.4869], ["C", 0.5, 0.3333, 0.4869], ["C", 0.6667, 0.6667, 0.4869], ["C", 0.8333, 0.0, 0.4869], ["C", 0.6667, 0.1667, 0.4869], ["C", 0.8333, 0.5, 0.4869], ["C", 0.0, 0.8333, 0.4869], ["C", 0.0, 0.3333, 0.4869], ["Si", 0.1667, 0.6667, 0.4446], ["Si", 0.3333, 0.0, 0.4446], ["Si", 0.1667, 0.1667, 0.4446], ["Si", 0.3333, 0.5, 0.4446], ["Si", 0.5, 0.8333, 0.4446], ["Si", 0.5, 0.3333, 0.4446], ["Si", 0.6667, 0.6667, 0.4446], ["Si", 0.8333, 0.0, 0.4446], ["Si", 0.6667, 0.1667, 0.4446], ["Si", 0.8333, 0.5, 0.4446], ["Si", 0.0, 0.8333, 0.4446], ["Si", 0.0, 0.3333, 0.4446], ["C", 1.0, 0.5, 0.4306], ["C", 0.1667, 0.8333, 0.4306], ["C", 0.0, 0.0, 0.4306], ["C", 0.1667, 0.3333, 0.4306], ["C", 0.3333, 0.6667, 0.4306], ["C", 0.3333, 0.1667, 0.4306], ["C", 0.5, 0.5, 0.4306], ["C", 0.6667, 0.8333, 0.4306], ["C", 0.5, 1.0, 0.4306], ["C", 0.6667, 0.3333, 0.4306], ["C", 0.8333, 0.6667, 0.4306], ["C", 0.8333, 0.1667, 0.4306], ["Si", 1.0, 0.5, 0.3882], ["Si", 0.1667, 0.8333, 0.3882], ["Si", 0.0, 0.0, 0.3882], ["Si", 0.1667, 0.3333, 0.3882], ["Si", 0.3333, 0.6667, 0.3882], ["Si", 0.3333, 0.1667, 0.3882], ["Si", 0.5, 0.5, 0.3882], ["Si", 0.6667, 0.8333, 0.3882], ["Si", 0.5, 1.0, 0.3882], ["Si", 0.6667, 0.3333, 0.3882], ["Si", 0.8333, 0.6667, 0.3882], ["Si", 0.8333, 0.1667, 0.3882], ["C", 0.1667, 0.6667, 0.3741], ["C", 0.3333, 0.0, 0.3741], ["C", 0.1667, 0.1667, 0.3741], ["C", 0.3333, 0.5, 0.3741], ["C", 0.5, 0.8333, 0.3741], ["C", 0.5, 0.3333, 0.3741], ["C", 0.6667, 0.6667, 0.3741], ["C", 0.8333, 0.0, 0.3741], ["C", 0.6667, 0.1667, 0.3741], ["C", 0.8333, 0.5, 0.3741], ["C", 0.0, 0.8333, 0.3741], ["C", 0.0, 0.3333, 0.3741], ["H", 0.1667, 0.6667, 0.3501], ["H", 0.3333, 0.0, 0.3501], ["H", 0.1667, 0.1667, 0.3501], ["H", 0.3333, 0.5, 0.3501], ["H", 0.5, 0.8333, 0.3501], ["H", 0.5, 0.3333, 0.3501], ["H", 0.6667, 0.6667, 0.3501], ["H", 0.8333, 0.0, 0.3501], ["H", 0.6667, 0.1667, 0.3501], ["H", 0.8333, 0.5, 0.3501], ["H", 0.0, 0.8333, 0.3501], ["H", 0.0, 0.3333, 0.3501], ["Si", 0.0057, 0.4981, 0.0001], ["Si", 0.1636, 0.8289, 0.9991], ["Si", 0.9972, 0.9951, 0.9993], ["Si", 0.1671, 0.333, 0.9985], ["Si", 0.3358, 0.6708, 0.9986], ["Si", 0.3304, 0.1637, 0.9994], ["Si", 0.4995, 0.5016, 0.9991], ["Si", 0.6635, 0.8329, 0.0012], ["Si", 0.5002, 0.0037, 0.9993], ["Si", 0.6622, 0.3363, 0.0015], ["Si", 0.8327, 0.6632, 0.0021], ["Si", 0.83, 0.1682, 0.9995], ["C", 0.1686, 0.6669, 0.0138], ["C", 0.331, 0.9978, 0.0131], ["C", 0.1639, 0.1649, 0.0128], ["C", 0.332, 0.5015, 0.0127], ["C", 0.4988, 0.8358, 0.0139], ["C", 0.4942, 0.3328, 0.0145], ["C", 0.666, 0.6664, 0.0143], ["C", 0.8326, 0.0007, 0.0132], ["C", 0.6652, 0.1683, 0.0141], ["C", 0.8364, 0.4983, 0.0144], ["C", 0.9997, 0.8322, 0.0143], ["C", 0.0003, 0.3306, 0.0136], ["Si", 0.1673, 0.6669, 0.0561], ["Si", 0.3329, 0.9994, 0.0559], ["Si", 0.166, 0.1665, 0.0558], ["Si", 0.3327, 0.5001, 0.0557], ["Si", 0.4992, 0.8336, 0.0562], ["Si", 0.4982, 0.333, 0.0563], ["Si", 0.6662, 0.6663, 0.0565], ["Si", 0.8336, 0.0004, 0.056], ["Si", 0.6663, 0.1666, 0.0563], ["Si", 0.8344, 0.4995, 0.0565], ["Si", 0.0004, 0.8335, 0.0564], ["Si", 0.0001, 0.3327, 0.0561], ["C", 0.1667, 0.5, 0.0704], ["C", 0.3333, 0.8333, 0.0704], ["C", 0.1667, 1.0, 0.0704], ["C", 0.3333, 0.3333, 0.0704], ["C", 0.5, 0.6667, 0.0704], ["C", 0.5, 0.1667, 0.0704], ["C", 0.6667, 0.5, 0.0704], ["C", 0.8333, 0.8333, 0.0704], ["C", 0.6667, 1.0, 0.0704], ["C", 0.8333, 0.3333, 0.0704], ["C", 0.0, 0.6667, 0.0704], ["C", 0.0, 0.1667, 0.0704], ["Si", 0.1667, 0.5, 0.1128], ["Si", 0.3333, 0.8333, 0.1128], ["Si", 0.1667, 1.0, 0.1128], ["Si", 0.3333, 0.3333, 0.1128], ["Si", 0.5, 0.6667, 0.1128], ["Si", 0.5, 0.1667, 0.1128], ["Si", 0.6667, 0.5, 0.1128], ["Si", 0.8333, 0.8333, 0.1128], ["Si", 0.6667, 1.0, 0.1128], ["Si", 0.8333, 0.3333, 0.1128], ["Si", 0.0, 0.6667, 0.1128], ["Si", 0.0, 0.1667, 0.1128], ["C", 0.1667, 0.6667, 0.1269], ["C", 0.3333, 0.0, 0.1269], ["C", 0.1667, 0.1667, 0.1269], ["C", 0.3333, 0.5, 0.1269], ["C", 0.5, 0.8333, 0.1269], ["C", 0.5, 0.3333, 0.1269], ["C", 0.6667, 0.6667, 0.1269], ["C", 0.8333, 0.0, 0.1269], ["C", 0.6667, 0.1667, 0.1269], ["C", 0.8333, 0.5, 0.1269], ["C", 0.0, 0.8333, 0.1269], ["C", 0.0, 0.3333, 0.1269], ["Si", 0.1667, 0.6667, 0.1692], ["Si", 0.3333, 0.0, 0.1692], ["Si", 0.1667, 0.1667, 0.1692], ["Si", 0.3333, 0.5, 0.1692], ["Si", 0.5, 0.8333, 0.1692], ["Si", 0.5, 0.3333, 0.1692], ["Si", 0.6667, 0.6667, 0.1692], ["Si", 0.8333, 0.0, 0.1692], ["Si", 0.6667, 0.1667, 0.1692], ["Si", 0.8333, 0.5, 0.1692], ["Si", 0.0, 0.8333, 0.1692], ["Si", 0.0, 0.3333, 0.1692], ["C", 1.0, 0.5, 0.1832], ["C", 0.1667, 0.8333, 0.1832], ["C", 0.0, 0.0, 0.1832], ["C", 0.1667, 0.3333, 0.1832], ["C", 0.3333, 0.6667, 0.1832], ["C", 0.3333, 0.1667, 0.1832], ["C", 0.5, 0.5, 0.1832], ["C", 0.6667, 0.8333, 0.1832], ["C", 0.5, 1.0, 0.1832], ["C", 0.6667, 0.3333, 0.1832], ["C", 0.8333, 0.6667, 0.1832], ["C", 0.8333, 0.1667, 0.1832], ["Si", 1.0, 0.5, 0.2256], ["Si", 0.1667, 0.8333, 0.2256], ["Si", 0.0, 0.0, 0.2256], ["Si", 0.1667, 0.3333, 0.2256], ["Si", 0.3333, 0.6667, 0.2256], ["Si", 0.3333, 0.1667, 0.2256], ["Si", 0.5, 0.5, 0.2256], ["Si", 0.6667, 0.8333, 0.2256], ["Si", 0.5, 1.0, 0.2256], ["Si", 0.6667, 0.3333, 0.2256], ["Si", 0.8333, 0.6667, 0.2256], ["Si", 0.8333, 0.1667, 0.2256], ["C", 0.1667, 0.6667, 0.2397], ["C", 0.3333, 0.0, 0.2397], ["C", 0.1667, 0.1667, 0.2397], ["C", 0.3333, 0.5, 0.2397], ["C", 0.5, 0.8333, 0.2397], ["C", 0.5, 0.3333, 0.2397], ["C", 0.6667, 0.6667, 0.2397], ["C", 0.8333, 0.0, 0.2397], ["C", 0.6667, 0.1667, 0.2397], ["C", 0.8333, 0.5, 0.2397], ["C", 0.0, 0.8333, 0.2397], ["C", 0.0, 0.3333, 0.2397], ["H", 0.1667, 0.6667, 0.2637], ["H", 0.3333, 0.0, 0.2637], ["H", 0.1667, 0.1667, 0.2637], ["H", 0.3333, 0.5, 0.2637], ["H", 0.5, 0.8333, 0.2637], ["H", 0.5, 0.3333, 0.2637], ["H", 0.6667, 0.6667, 0.2637], ["H", 0.8333, 0.0, 0.2637], ["H", 0.6667, 0.1667, 0.2637], ["H", 0.8333, 0.5, 0.2637], ["H", 0.0, 0.8333, 0.2637], ["H", 0.0, 0.3333, 0.2637], ["N", 0.0017, 0.8242, 0.8282], ["O", 0.0312, 0.5002, 0.9633], ["O", 0.6487, 0.3462, 0.966], ["O", 0.9904, 0.9819, 0.9618], ["Lu", 0.6438, 0.4022, 0.7472], ["Lu", 0.1795, 0.7111, 0.7418], ["O", 0.6537, 0.8307, 0.9645], ["Lu", 0.9099, 0.7533, 0.7409], ["O", 0.1241, 0.8599, 0.7643], ["O", 0.2173, 0.1468, 0.7796], ["O", 0.8745, 0.8901, 0.7086], ["Lu", 0.8943, 0.0805, 0.6826], ["O", 0.9827, 0.1461, 0.8352], ["O", 0.6842, 0.0246, 0.7032], ["N", 0.9779, 0.26, 0.8918], ["O", 0.8235, 0.1769, 0.6508], ["O", 0.2893, 0.6708, 0.7077], ["O", 0.3194, 0.8327, 0.8205], ["Lu", 0.7785, 0.0499, 0.8729], ["O", 0.6817, 0.3549, 0.6519], ["Lu", 0.604, 0.6714, 0.8038], ["Lu", 0.5201, 0.9789, 0.7855], ["O", 0.2978, 0.9515, 0.8914], ["O", 0.6624, 0.5023, 0.7942], ["Lu", 0.7083, 0.9139, 0.7428], ["O", 0.8016, 0.3577, 0.7111], ["Lu", 0.3356, 0.084, 0.7438], ["O", 0.3463, 0.6841, 0.961], ["O", 0.6054, 0.0506, 0.8988], ["O", 0.167, 0.151, 0.909], ["Lu", 0.1606, 0.263, 0.8715], ["O", 0.659, 0.6428, 0.8992], ["O", 0.3371, 0.6559, 0.6499], ["Lu", 0.2499, 0.7664, 0.8706], ["O", 0.8335, 0.6563, 0.9656], ["O", 0.0126, 0.4974, 0.6515], ["N", 0.7174, 0.823, 0.8421], ["O", 0.3099, 0.4207, 0.7057], ["O", 0.5043, 0.1858, 0.7771], ["Lu", 0.5289, 0.8722, 0.9325], ["Lu", 0.1077, 0.9343, 0.678], ["Lu", 0.9222, 0.3366, 0.7456], ["O", 0.9005, 0.536, 0.7609], ["O", 0.5119, 0.5028, 0.6526], ["Lu", 0.8906, 0.2551, 0.8142], ["O", 0.3187, 0.1534, 0.9625], ["O", 0.4993, 0.5079, 0.9627], ["O", 0.5096, 0.2572, 0.9069], ["O", 0.4036, 0.7351, 0.8938], ["O", 0.5023, 0.235, 0.7109], ["O", 0.0137, 0.2601, 0.7126], ["Lu", 0.4894, 0.1339, 0.8716], ["O", 0.1682, 0.333, 0.9605], ["O", 0.5691, 0.7393, 0.711], ["Lu", 0.8967, 0.5943, 0.8097], ["O", 0.1721, 0.8261, 0.6495], ["Lu", 0.2081, 0.5187, 0.9308], ["Lu", 0.6822, 0.6875, 0.6792], ["O", 0.1011, 0.5973, 0.8984], ["Lu", 0.1883, 0.2733, 0.7423], ["Lu", 0.2607, 0.59, 0.805], ["O", 0.5095, 0.0143, 0.9622], ["Lu", 0.6735, 0.2262, 0.9344], ["Lu", 0.2089, 0.9599, 0.8094], ["Lu", 0.9616, 0.6138, 0.9356], ["Lu", 0.6444, 0.1847, 0.6827], ["O", 0.8157, 0.4229, 0.9134], ["O", 0.8456, 0.6796, 0.651], ["Lu", 0.9116, 0.4182, 0.8749], ["O", 0.5011, 0.0061, 0.6516], ["N", 0.3908, 0.5083, 0.8271], ["Lu", 0.1785, 0.479, 0.6787], ["O", 0.7308, 0.205, 0.8462], ["O", 0.8257, 0.1747, 0.9624], ["O", 0.3898, 0.9204, 0.7451], ["O", 0.1796, 0.3224, 0.6501], ["O", 0.9721, 0.7983, 0.9101], ["N", 0.5019, 0.7631, 0.7756], ["O", 0.8008, 0.8177, 0.7729], ["Lu", 0.4728, 0.8286, 0.6806], ["O", 0.3526, 0.154, 0.8369], ["Lu", 0.4037, 0.5915, 0.7396], ["Lu", 0.1795, 0.9762, 0.9295], ["Lu", 0.7771, 0.7743, 0.9363], ["Lu", 0.4209, 0.3207, 0.803], ["Lu", 0.8468, 0.7334, 0.8693], ["O", 0.4315, 0.4078, 0.756], ["Lu", 0.8778, 0.5379, 0.6808], ["O", 0.9907, 0.9995, 0.6499], ["O", 0.321, 0.4422, 0.8994], ["O", 0.792, 0.9567, 0.9129], ["Lu", 0.9013, 0.9454, 0.8123], ["O", 0.6599, 0.8413, 0.6514], ["O", 0.2038, 0.1164, 0.7102], ["Lu", 0.3826, 0.3029, 0.6805], ["O", 0.1505, 0.8153, 0.9622], ["O", 0.8189, 0.5384, 0.853], ["N", 0.1668, 0.4817, 0.7612], ["O", 0.7305, 0.5758, 0.7139], ["Lu", 0.4878, 0.6152, 0.873], ["N", 0.7819, 0.1239, 0.7739], ["O", 0.3051, 0.1321, 0.65], ["Lu", 0.3994, 0.336, 0.9326], ["O", 0.0448, 0.73, 0.7067], ["O", 0.0325, 0.4913, 0.8244], ["Lu", 0.9774, 0.1482, 0.9341]]}, "definitions": "The barrier for holes is the channel's valence edge less the insulator's, and that for electrons is the insulator's conduction edge less the channel's. By our own rule, the glass's valence edge passes over one filled level for every 20 anions, which in oxides usually puts it 0.2 to 0.7 eV under the highest, and with nitrogen can put it further. Its conduction edge passes over up to as many empty levels that are spread over fewer than ten atoms.", "run_times": ["r²SCAN and HSE06 on the channel's crystal (8 atoms): 8 s on 16 vCPUs (Intel Xeon).", "melt, quench and vibrations of the glass with PET-MAD, 6 runs (102 atoms): 1,807 to 3,813 s each on 4 vCPUs (AMD EPYC).", "r²SCAN relaxation of the glass in the DFT code, 6 runs (102 atoms): 217 to 695 s each on 16 vCPUs (AMD EPYC).", "levels of the glass in the DFT code, once with HSE06 and twice with dielectric-dependent PBE0, 6 runs (102 atoms): 584 to 1,230 s each on 16 vCPUs (AMD EPYC, Intel Xeon).", "melt and quench of the insulator on the channel with PET-MAD, 10 runs (274 atoms): 590 to 1,756 s each on 16 vCPUs (AMD EPYC, Intel Xeon).", "r²SCAN relaxation of the stack in the DFT code, 10 runs (370 atoms): 278 to 887 s each on 16 vCPUs (AMD EPYC, Intel Xeon)."]}